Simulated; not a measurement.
{"formula": "Pr5Si2O8(SeO3)3F", "space_group": "P-1", "property": "point defect", "of": {"defect": "F on O's site", "site": ["O", "2i", 0.3542, 0.6904, 0.3185]}, "method": {"name": "DD-RSH-CAM supercell at one k-point, with the atoms held where r²SCAN left them after a search in PBEsol, and corrected for its size", "program": "VASP 6.6.1, with our DFT code for the band gap and the permittivities, and pydefect 0.10.1 for the correction"}, "notes": ["Only the nearest neighbours are listed, so longer bonds may be left out.", "In our tests on nine oxides of Zn, Cd or main-group metals, DD-RSH-CAM's gap was always wider than the measured one, by 0.7 eV on average. So this gap may be too wide, and levels may lie nearer one edge or both than is given.", "The remaining notes are on the crystal's structure and ground state.", "Pr is calculated as trivalent, with its 4f electrons held in the core, so their moment and levels are left out. Its PAW file is pslibrary's, regenerated with an added f projector that was set by agreement with VASP.", "Pr's filled 4f level can really lie above the anions' bands, and narrow the gap greatly.", "The gap in r²SCAN is usually too narrow, unless a real 4f level lies inside it."], "caution": "Some of these results are doubtful; see the notes after them.", "structure": {"cell": {"a": 7.059, "b": 9.865, "c": 12.927, "alpha": 70.55, "beta": 76.87, "gamma": 69.47}, "sites": [["Pr", "2i", 0.0951, 0.1365, 0.3961], ["Pr", "2i", 0.298, 0.9738, 0.7365], ["Pr", "2i", 0.2983, 0.4185, 0.6228], ["Pr", "2i", 0.3107, 0.9197, 0.1441], ["Pr", "2i", 0.3524, 0.4701, 0.2605], ["Si", "2i", 0.1183, 0.7229, 0.3832], ["Si", "2i", 0.4779, 0.7941, 0.5287], ["Se", "2i", 0.0836, 0.6273, 0.8386], ["Se", "2i", 0.0869, 0.226, 0.8924], ["Se", "2i", 0.464, 0.2932, 0.0264], ["O", "2i", 0.0214, 0.9053, 0.3448], ["O", "2i", 0.0227, 0.0852, 0.8733], ["O", "2i", 0.0296, 0.6277, 0.3326], ["O", "2i", 0.0896, 0.6615, 0.5178], ["O", "2i", 0.0944, 0.8019, 0.7617], ["O", "2i", 0.0961, 0.3772, 0.2289], ["O", "2i", 0.143, 0.1614, 0.0221], ["O", "2i", 0.2456, 0.905, 0.526], ["O", "2i", 0.293, 0.5151, 0.78], ["O", "2i", 0.3224, 0.1947, 0.8112], ["O", "2i", 0.3542, 0.6904, 0.3185], ["O", "2i", 0.3626, 0.6732, 0.0881], ["O", "2i", 0.3778, 0.1703, 0.587], ["O", "2i", 0.4284, 0.1968, 0.3692], ["O", "2i", 0.4388, 0.692, 0.8711], ["O", "2i", 0.4537, 0.8987, 0.9499], ["O", "2i", 0.4916, 0.3879, 0.4418], ["F", "2i", 0.3468, 0.0482, 0.2565]], "relaxed_in": "r²SCAN", "starting_structure": "a calculated one from the Materials Project"}, "values": {"host_band_gap_eV": 7.17, "stable_charges": null, "transition_levels": [{"charges": "+1/-1", "above_valence_band_eV": null, "below_conduction_band_eV": null}]}, "ground_state": {"method": "r²SCAN", "program": "our DFT code", "energy_above_hull_meV_per_atom": 0, "magnetic_order_without_4f_moments": "none"}, "notes_on_the_results": {"notes": ["Charges from +1 to −1 were calculated, in a supercell of 112 atoms whose images lie 9.9 Å apart. There, at one mean-value k-point, away from Γ, VASP relaxed twelve defect structures with PBEsol, and then, with r²SCAN, the best at each charge that the defect held. A relaxation stops, often at its first step in the second functional, once it is predicted to gain under 4 meV more in the first or 8 meV in the second, and that gain is counted. One that runs out of steps may have up to 50 meV left. The size correction (after Kumagai and Oba) uses a static permittivity of 10.9 to 17.3 by axis. Of three sites it is on the one that is lowest at a charge of +1, by 0.54 and 0.54 eV in PBEsol. Its other charges were started only there, and on another site its levels may differ. Of the 17 sites that O has, only three were calculated.", "VASP then ran DD-RSH-CAM on three of the defect's structures and on the perfect cell, with the atoms held. Those are the states that were stable in r²SCAN or might become so, and the hybrid hasn't tested any other charge. The valence-band top is the perfect cell's highest level, moved by r²SCAN's step from its k-point to the true top, and the gap of 7.2 eV is DD-RSH-CAM's by our DFT code. The 4f electrons of Pr are held in the core, so any band edge, level or trapping that they would bring is left out. DD-RSH-CAM's share of exact exchange falls from 100% at short range to 28% at long range, which is the inverse of the crystal's electronic permittivity, and is half way between at 0.4 Å.", "The study in r²SCAN has these doubts. At a charge of −1, but for the move of the conduction-band bottom to HSE06's, electrons are bound hardly more deeply than in the perfect crystal, if at all, and may lie on the host. So that charge isn't counted. Whether a charge more negative than +1 is stable isn't known, since that turns on an energy that this method can't give. The hybrid ran only on its structures, so a level beside a charge of −1 isn't settled here either.", "As the Fermi level rises through the gap, the defect's charge seems to go from +1 to −1. (+1/−1) isn't settled, and came out 4.84 eV above the valence-band top and 2.33 eV below the conduction-band bottom. It takes more than one electron at once (negative U), and there the charge 0 lies 0.53 eV higher.", "Counting from the valence-band top, the study from r²SCAN's energies, in HSE06's gap of 5.6 eV, has (+1/−1) at 3.82 eV. That puts (+1/−1) 1.76 eV below HSE06's conduction-band bottom. Not all of that study's levels are settled.", "At a charge of +1, it has 1 Si at 1.74 Å and 1 Pr at 2.59 Å, where O had 1 Si at 1.66 Å and 1 Pr at 2.49 Å. At a charge of −1, it has 1 Si at 1.72 Å, where O had 1 Si at 1.66 Å and 1 Pr at 2.49 Å (of which 1 Pr is now 2.70 Å away), and one O atom has moved 0.9 Å off its site.", "At a charge of −1, DD-RSH-CAM leaves a force of 1.8 eV/Å, net of any in the perfect cell, on an atom, so that state might gain up to some tenths of an eV by relaxing."], "on_the_method": {"known_error": "This sort of defect wasn't checked systematically, but donors' levels deeper than 0.1 eV were 0.4 eV from measured ones on average, and anion vacancies' 0.2 eV."}}, "run_times": {"this_property": ["Our DFT code, r²SCAN DFPT permittivity and Born charges with their ground state (56 atoms, 18 k-points, 32-point k-mesh for the field's response in a reduced basis): 19 min on 16 vCPUs (Intel Xeon).", "Our DFT code, RPA@r²SCAN dielectric matrix at one q-point with its ground state (56 atoms, 2 k-points, 3,290 empty bands, 100 eV screening cutoff): 7.6 min on 16 vCPUs (Intel Xeon).", "Our DFT code, DD-RSH-CAM single point (56 atoms, 8 k-points): 7.7 min on 32 vCPUs (Intel Xeon).", "Our DFT code, DD-RSH-CAM's screened stand-in single point with band energies (56 atoms, 8 k-points, bands at 5 k-points): 14 min on 32 vCPUs (Intel Xeon).", "Our DFT code, r²SCAN single point (56 atoms, 18 k-points): 17 s on 16 vCPUs (AMD EPYC).", "Our DFT code, HSE06 single point with band energies (56 atoms, 8 k-points, bands at 5 k-points): 8.6 min on 32 vCPUs (AMD EPYC).", "Our DFT code, r²SCAN single point with band energies (56 atoms, 24 k-points, bands at 4 k-points): 16 s on 16 vCPUs (AMD EPYC).", "Our DFT code, r²SCAN DFPT Γ-point phonons, permittivity and Born charges with their ground state (56 atoms, 18 k-points, 32-point k-mesh for the field's response in a reduced basis): 3.9 h on 16 vCPUs (AMD EPYC).", "pydefect, finite-size charge corrections, 13 runs: 2 to 3 s each on 4 vCPUs (AMD EPYC), summing to 32 s.", "Its runs, timed or not, include those on the perfect crystal, and the semilocal search for the defect's structures."]}}